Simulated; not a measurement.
{"formula": "C12H14CdN4O7S", "space_group": "Cc", "property": "band gap under pressure", "method": {"name": "r²SCAN+rVV10, from cells of slightly less and more volume with the shape and atoms relaxed, at 0 K", "program": "dft", "known_error": "In our tests of r²SCAN on nine mostly stiff crystals without moments, the gap's dE/d ln V was on average 1.0 eV from the measured one and its dE/dP 7 meV per GPa, though a soft crystal's error per GPa can be many times that."}, "notes": ["The remaining notes are on the crystal's structure and ground state.", "The gap in r²SCAN+rVV10 is typically 20 to 30% too narrow, by our tests."], "caution": "Some of these results are doubtful; see the notes after them.", "values": {"gap_slope_with_pressure_meV_per_GPa": null, "gap_slope_with_log_volume_eV": null, "least_direct_gap_slope_with_log_volume_eV": null, "hydrostatic_bulk_modulus_GPa": null}, "structure": {"cell": {"a": 7.39, "b": 30.304, "c": 8.011, "beta": 115.97}, "sites": [["Cd", "4a", -0.0008, 0.1749, -0.0029], ["C", "4a", 0.0266, 0.4708, 0.1742], ["C", "4a", 0.0735, 0.3603, 0.4559], ["C", "4a", 0.1215, 0.2878, 0.5457], ["C", "4a", 0.1504, 0.4421, 0.7609], ["C", "4a", 0.2185, 0.4833, 0.2001], ["C", "4a", 0.2454, 0.1015, 0.8798], ["C", "4a", 0.2802, 0.4732, 0.7445], ["C", "4a", 0.3158, 0.0798, 0.2422], ["C", "4a", 0.3806, 0.1409, 0.9452], ["C", "4a", 0.3958, 0.0019, 0.1883], ["C", "4a", 0.43, 0.2134, 0.0368], ["C", "4a", 0.4567, 0.0457, 0.2313], ["O", "4a", 0.0335, 0.134, 0.3614], ["O", "4a", 0.1419, 0.3365, 0.9086], ["O", "4a", 0.1732, 0.1926, 0.3107], ["O", "4a", 0.2082, 0.1783, 0.5886], ["O", "4a", 0.2664, 0.3786, 0.1531], ["O", "4a", 0.308, 0.3074, 0.1814], ["O", "4a", 0.4893, 0.2491, 0.4936], ["N", "4a", 0.1372, 0.1675, 0.4234], ["N", "4a", 0.1913, 0.3248, 0.5047], ["N", "4a", 0.2371, 0.3418, 0.0773], ["N", "4a", 0.3118, 0.1779, 0.9871], ["H", "4a", 0.1038, 0.2698, 0.0663], ["H", "4a", 0.133, 0.3902, 0.4239], ["H", "4a", 0.131, 0.1071, 0.7375], ["H", "4a", 0.2003, 0.4084, 0.7995], ["H", "4a", 0.2185, 0.2591, 0.5863], ["H", "4a", 0.2444, 0.0076, 0.6645], ["H", "4a", 0.2401, 0.0689, 0.3252], ["H", "4a", 0.3171, 0.459, 0.1842], ["H", "4a", 0.3324, 0.0722, 0.8821], ["H", "4a", 0.3737, 0.2434, 0.0712], ["H", "4a", 0.394, 0.1107, 0.2996], ["H", "4a", 0.3766, 0.2292, 0.4244], ["H", "4a", 0.43, 0.4633, 0.7665], ["H", "4a", 0.4798, 0.0632, 0.64], ["S", "4a", 0.1064, 0.0903, 0.0135]], "relaxed_in": "r²SCAN+rVV10", "starting_structure": "a measured one from the Crystallography Open Database"}, "ground_state": {"method": "r²SCAN+rVV10", "program": "dft", "energy_above_hull_meV_per_atom": 421, "band_gap_eV": 2.69, "magnetic_order": "none"}, "notes_on_the_results": {"notes": ["Under pressure the cell shears or folds, by up to 31.6%, so no slope is given.", "Its elastic constants didn't settle whether the structure is mechanically stable, and these results are for it with its symmetry kept."]}, "run_times": {"this_property": ["r²SCAN+rVV10 relaxation in a fixed cell, 7 runs (78 atoms, 60 k-points): from 82 s (4 steps) to 10 min (10 steps) on 16 vCPUs, summing to 41 min."]}}